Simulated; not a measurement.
{"formula": "La3ScSn2", "space_group": "Immm", "property": "optical response and colour of a metal", "method": {"name": "r²SCAN", "program": "dft", "known_error": "In our tests on 21 metals, its reflectance near 633 nm missed the measured one by 4 percentage points in the median, but by 19 to 28 in copper, TiN and AuAl₂, and in an earlier test by 38 in VN."}, "notes": ["The spectrum is that of independent particles, without local fields or spin–orbit coupling. The free electrons' damping isn't calculated, but taken as 0.1 eV. The transitions between bands are smeared by 0.1 eV, and their lifetimes, which would smooth peaks and dips, are left out.", "A reflectance is a flat surface's at normal incidence, and the colour is that of its mirror reflection in daylight. They and ε are means over polarisations. The film is free-standing and has that mean ε, and the sunlight is AM1.5G. The sphere is far smaller than the wavelength, and a value for a range is a mean over photon energy.", "These are the figures of the magnetic order that is given, and can change much with that order. The plasma energy and colour can be far off if the moments are false. r²SCAN misplaces the f levels of La, so the transitions from or to them are unreliable.", "The lowest plasmon is taken as the first energy at which ε₁ rises through zero with an ε₂ under 2, or under 5 if that zero is sharp. The strongest peak of energy loss can lie far higher. Over 8 eV ε₁ often grazes zero, so the plasmon can be many eV wide, and another zero could have counted. Its energy hasn't been tested against measurement.", "The remaining notes are on the crystal's structure and ground state.", "r²SCAN can give a metal moments that are too large, or that the real one lacks, and can choose the wrong order."], "values": {"unscreened_plasma_energy_of_free_electrons_eV": 2.05, "least_unscreened_plasma_energy_over_polarisations_eV": 1.65, "polarisation_of_plasmon_and_onset": "along a", "lowest_plasmon_eV": 12.41, "interband_onset_eV": null, "reflectance_percent": {"450 nm": 43, "550 nm": 45, "633 nm": 50, "650 nm": 50}, "permittivity_at_633_nm": {"ε1": 0.16, "ε2": 16}, "interband_ε2": {"0.5 eV": 35, "0.75 eV": 26, "1 eV": 20, "1.25 eV": 20, "1.5 eV": 21, "2 eV": 15, "3 eV": 11, "5 eV": 8.5}, "colour_CIELAB": {"L*": 73, "a*": 3, "b*": 2, "C*": 4}, "sunlight_absorbed_by_an_opaque_piece_percent": 51, "daylight_through_a_10_nm_film_percent": 33, "width_of_hyperbolic_range_eV": 0.0, "absorption_of_a_small_sphere_in_water_um2_per_um3": {"400 to 700 nm": 18, "700 to 1350 nm": 5.7}, "mean_interband_ε2_from_800_to_2500_nm": 23}, "structure": {"cell": {"a": 4.565, "b": 4.9, "c": 17.31}, "sites": [["La", "2a", 0, 0, 0], ["La", "4j", 0.5, 0, 0.1773], ["Sc", "2c", 0.5, 0.5, 0], ["Sn", "4j", 0.5, 0, 0.3708]], "relaxed_in": "r²SCAN", "starting_structure": "a calculated one from the Alexandria database"}, "ground_state": {"method": "r²SCAN", "program": "dft", "energy_above_hull_meV_per_atom": 41, "magnetic_order": "ferromagnetic"}, "notes_on_the_results": {"notes": ["The free electrons' plasma energy is 2.05 eV (2.5 along a, 1.9 along b and 1.6 along c). The plasmon is given for light polarised along a, where the crystal conducts best. That polarisation's ε₁ first rises through zero at 0.93 eV, but with an ε₂ of 18 that is too damped to count as a plasmon. The lowest zero that is sharp, or has little loss, is the plasmon at 12.41 eV.", "For light polarised along a, the ε₂ of the transitions between bands is already over 1 at 0.3 eV, the lowest energy that is looked at, so no onset is given. A clear window, in which it stays under 1 just above the plasmon, is looked for only where the plasmon lies under 5 eV.", "At 633 nm, by axis, ε is 1.7 + 15i along a, 1.2 + 16i along b and −2.4 + 17i along c. Depending on the polarisation, it reflects 46% along a, 49% along b and 54% along c, a contrast of 8 points.", "The absorption of a small sphere of it in water has no strong, clear peak between 0.5 and 5 eV, but rises to 58 μm² per μm³ by 5 eV. The sphere's plasmon needs ε₁ near −3.5 and a small ε₂.", "From 2.64 eV to 4.97 eV, ε₁ is negative for one polarisation and positive for another, and that is the widest of several such stretches. But to count as hyperbolic it has to be larger in size than ε₂ in both, and no such range is 0.05 eV wide. Within that stretch it comes nearest at 4.87 eV, where ε is −1.1 + 9.0i along a, 0.72 + 10i along b and 0.89 + 7.3i along c."]}, "run_times": {"this_property": ["r²SCAN single point with independent-particle optics (6 atoms, 576 k-points, 133 bands, k·p interpolation between the k-points, spin-polarised): 74 s on 16 vCPUs (AMD EPYC)."]}}